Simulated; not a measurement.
{"formula": "KEuSiS4", "space_group": "P2_1", "property": "electronic permittivity and Born charges", "method": {"name": "HSE06 perturbation theory, with the ions held, on the structure from r²SCAN, in its magnetic order", "program": "dft", "known_error": "In our tests of HSE06 on 15 magnetic insulators, beside four in which it gave no value or didn't finish, the electronic permittivity was typically 6% from the measured one, and no crystal's mean error was much over 10%, except in two compounds of Eu, whose values were 20 and 51% too high."}, "notes": ["The indices and the reflectance, at normal incidence, hold well below the gap and above the vibrations, and the polarisability is by Clausius and Mossotti's relation. A single permittivity is a mean over directions, and the single index and the reflectance follow from the mean electronic permittivity. The principal indices are listed lowest first, and the birefringence is their spread.", "Tensors have x along a and y in the plane of a and b, and a Born tensor is that of the atom at its site's listed position, with a row for each direction of the field. An element's sites are numbered in the structure's order.", "The structure's stability wasn't tested in HSE06.", "The remaining notes are on the crystal's structure and ground state.", "r²SCAN puts Eu's filled 4f levels too high, which narrows the gap of a compound of divalent Eu or closes it, and its volume can be 5% too small. It also binds trivalent Eu too weakly, by about 0.6 eV for each Eu atom beyond its usual error, in our test against measurement.", "Beside the open 4f shell of trivalent Ce, Eu or Yb, the gap in r²SCAN usually opens at the 4f levels, and was 4 to 8 times too narrow in our tests on five oxides.", "r²SCAN can choose the wrong magnetic order, or give one to a crystal that really has none."], "caution": "Some of these results are doubtful; see the notes after them.", "values": {"electronic_permittivity": 4.74, "refractive_index": 2.18, "principal_refractive_indices": [1.936, 2.201, 2.37], "birefringence": 0.433, "reflectance_below_the_gap": 0.137, "electronic_polarisability_Å3_per_formula_unit": 24.0, "electronic_permittivity_tensor": [[5.62, 0, 0.02], [0, 4.85, 0], [0.02, 0, 3.75]], "born_charges_e": [{"site": "K", "mean": 1.38, "tensor": [[1.16, -0.02, -0.08], [-0.01, 1.22, 0.01], [-0.1, -0.04, 1.78]]}, {"site": "Eu", "mean": 3.09, "tensor": [[3.96, -0.15, 0.06], [0.13, 3.51, -0.06], [0.12, 0.17, 1.8]]}, {"site": "Si", "mean": 2.47, "tensor": [[3.55, 0.36, 0.18], [0.12, 2.5, 0.41], [-0.33, 0.06, 1.35]]}, {"site": "S1", "mean": -1.7, "tensor": [[-2.1, 0.28, -0.3], [0.52, -1.82, -0.28], [-0.13, -0.26, -1.19]]}, {"site": "S2", "mean": -1.72, "tensor": [[-2.45, -0.04, 0.02], [0.14, -1.06, 0.08], [0.32, 0.08, -1.65]]}, {"site": "S3", "mean": -1.72, "tensor": [[-2.02, 0.07, -0.07], [0.03, -2.04, 0.31], [0.02, 0.07, -1.12]]}, {"site": "S4", "mean": -1.8, "tensor": [[-2.1, -0.08, 0.19], [-0.11, -2.31, 0.26], [0.1, 0.13, -0.98]]}]}, "structure": {"cell": {"a": 6.569, "b": 6.721, "c": 8.583, "beta": 107.27}, "sites": [["K", "2a", 0.2308, 0, 0.4341], ["Eu", "2a", 0.2665, 0.0304, 0.9449], ["Si", "2a", 0.2822, 0.482, 0.1807], ["S", "2a", 0.0856, 0.4328, 0.9378], ["S", "2a", 0.0894, 0.4787, 0.3373], ["S", "2a", 0.4833, 0.7539, 0.772], ["S", "2a", 0.4654, 0.7469, 0.2064]], "relaxed_in": "r²SCAN", "starting_structure": "a measured one from the Crystallography Open Database"}, "ground_state": {"method": "r²SCAN", "program": "dft", "energy_above_hull_meV_per_atom": 0, "magnetic_order": "ferromagnetic", "kind_of_order_is_decided_in_this_method": false}, "notes_on_the_results": {"notes": ["Where the gap without exact exchange is narrow or closed, as it is here, HSE06's electronic permittivity can be far off.", "The remaining notes are on the crystal's structure and ground state.", "Its Eu has a moment of about 6 μB, which marks it as trivalent, or nearly so. The real trivalent ion has no moment in its ground state, since its orbital moment, which is left out here, cancels its spin. r²SCAN also puts its one empty majority-spin 4f level at or just above the Fermi level, which closes any real gap or makes it far too narrow.", "The magnetic order is undecided, since the lowest states are too close to rank with confidence."]}, "run_times": {"this_property": ["HSE06 single point (14 atoms, 24 k-points, spin-polarised): 71 s on 16 vCPUs (AMD EPYC).", "HSE06 DFPT permittivity and Born charges with their ground state (14 atoms, 24 k-points, further k-points of its own for the field's response, spin-polarised): 8.9 min on 32 vCPUs (AMD EPYC).", "Together these used 5.0 vCPU-hours."]}}